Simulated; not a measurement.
{"material": "amorphous SiO₂/largely crystalline HfO₂ with an oxide layer of 75% P and 25% Sr", "family": "dipole layers between amorphous silica and largely crystalline hafnia", "design": {"dopant": "Sr", "codopant": "P", "share": 75}, "added_cations_1e14_per_cm2": {"P": 5.44, "Sr": 1.81}, "method": "Learned potentials made this structure. NEP89 quenched the two films, and PET-MAD relaxed them, and then, with every mass set to 25 u, melted the middle of the stack at 5000 K, held it at 3200 K for 4.5 ps, cooled it to 1400 K in 9 ps and then to 100 K, and relaxed it. r²SCAN at 500 eV (PAW, Γ point, dipole correction) then relaxed it for up to 12 steps, towards 0.12 eV/Å. Atoms tagged 0 stayed where the potentials put them, and those tagged 2 moved as one body. The undoped stacks' and crystalline oxides' values were calculated beforehand in the DFT code, with the same PAW files. A threshold shift is the vacuum step of a blank, which is the same stack with a layer of HfO₂, less this stack's. In trials with P alone, no chain of bonds joined the silica to the hafnia in 3 of 16 cells. The shift of such a cell is that of two separate faces with the oxide between them, and not of a bonded gate stack.", "check_against_measurements": "This method missed its check: for six elements, differences between mean shifts were 0.32 V off, where 0.25 was allowed and predicting no change gives 0.44. That supports a large change's direction, and not its size. The other quantities are unchecked. No measured shift was compared for P. Measured with Sr alone, in other stacks: the most negative of five caps of unknown dose (Kirsch et al., Applied Physics Letters, 2008), whose shifts were 0.25 to 0.6 V in size (Sivasubramani et al., VLSI Symposium 2007).", "limits": "There is no silicon channel, gate metal or fixed charge, and the layer was put at the interface by hand. The potentials have no explicit long-range electrostatics. PET-MAD's energies favour large dipoles more than r²SCAN's do, so it probably exaggerates differences between layers. The slab's free faces can set its gap. The melt's height is fixed by an assumed volume for each oxide, which the added thickness mostly repeats.", "note": "This is one small glass. Its step scatters from glass to glass by 0.6 to 1.2 V, depending on the layer, so only the mean of many is a prediction. A state's shares are as the DFT code divides it among the atoms, and another division would give other shares.", "zero_of_the_shifts": "The blank only adds HfO₂ to HfO₂, which should shift nothing, yet its vacuum step lies 0.26 ± 0.05 V from that of the stack with no layer, for an unknown cause. So the zero of these shifts is unsure by about that much, and those from the blank were mostly more negative than the measured ones.", "threshold_shift_of_all_cells_V": {"mean": -0.526, "standard_error": 0.096, "cells": 126, "mean_from_the_stack_with_no_layer": -0.262}, "r2SCAN": {"vacuum_step_hafnia_less_silica_eV": -1.1, "slab_gap_eV": 4.013, "highest_filled_state_shares": {"O": 0.92, "Si": 0.05, "Hf": 0.0, "P": 0.0, "Sr": 0.02}, "lowest_empty_state_shares": {"O": 0.43, "Si": 0.0, "Hf": 0.56, "P": 0.01, "Sr": 0.0}, "threshold_shift_V": -0.444, "largest_force_left_eV_per_angstrom": 0.114, "dopants": {"P": {"effective_coordination_number": 3.93, "oxygen_bond_angstrom": 1.538, "share_of_its_oxygens_on_Si": 0.13, "share_of_its_oxygens_on_Hf": 0.7}, "Sr": {"effective_coordination_number": 5.86, "oxygen_bond_angstrom": 2.518, "share_of_its_oxygens_on_Si": 0.4, "share_of_its_oxygens_on_Hf": 0.3}}, "Si_O_Si_bridges": 45, "oxygens_on_one_Si": 6, "O_O_bonds": 0}, "structure_from_the_learned_potentials": {"cell_angstrom": [10.5, 10.5, 30.0], "elements": "O Si Si Si O O O Si O O O O O O O Si O O Si Si O O Si O O Si O O Si O Si O Si O Si O O O Si O O O O O Si Si O O O Si O O O O Si O O Si O O O O O Si O Si O Si Si Si O O O O O Hf O Hf O O Hf Hf Hf Hf Hf O O O Hf O O O O Hf O Hf O O O O O O O O O O O O O Hf O Hf Hf O Hf Hf O O O O Hf Hf O O O Hf O O Hf O Hf Hf Hf O O O Hf O O O O Hf O O P O O Sr O O P O P O O P O P O O P O Sr O O O O O O", "tags": "1110101001101010110001001000111010000111111011110110101010000101001110101111211111112121212222212212122212221221222111112111222111222211221221211111111111111111111111111", "positions_angstrom": [[10.476, 8.279, 13.448], [5.934, 9.037, 10.269], [3.044, 8.607, 10.871], [6.634, 8.382, 7.475], [4.879, 1.324, 12.56], [3.826, 2.789, 8.79], [8.301, 9.525, 12.763], [9.465, 2.589, 8.243], [0.504, 2.255, 7.779], [8.336, 6.929, 12.725], [2.946, 10.004, 11.703], [0.215, 10.23, 7.737], [4.355, 8.782, 9.929], [9.564, 5.928, 6.056], [6.254, 10.455, 10.942], [0.152, 10.073, 6.101], [0.291, 3.288, 11.419], [6.48, 2.593, 10.652], [8.408, 1.641, 5.806], [4.251, 2.934, 7.251], [5.741, 6.997, 7.477], [2.409, 1.119, 13.607], [5.97, 5.375, 7.398], [7.142, 5.053, 6.334], [6.466, 7.759, 11.089], [5.689, 0.572, 6.068], [8.088, 7.968, 6.932], [10.138, 7.206, 8.366], [10.398, 1.824, 10.875], [1.703, 8.122, 10.057], [6.241, 4.178, 10.337], [8.391, 1.663, 7.441], [3.453, 3.437, 10.245], [6.766, 9.087, 8.918], [2.854, 0.858, 6.114], [1.548, 0.157, 5.442], [4.211, 0.313, 5.398], [0.999, 0.971, 9.981], [0.197, 7.415, 9.908], [7.196, 5.118, 11.238], [4.686, 4.364, 10.752], [9.012, 0.662, 14.795], [2.255, 4.526, 10.323], [4.683, 4.481, 6.951], [9.288, 8.248, 12.432], [4.226, 6.76, 13.178], [4.205, 7.858, 14.369], [9.235, 2.184, 9.793], [3.076, 2.492, 6.189], [6.248, 1.367, 11.72], [0.188, 5.937, 10.615], [6.43, 4.784, 8.834], [9.668, 8.284, 10.823], [9.149, 4.119, 7.847], [6.963, 6.526, 11.995], [2.651, 0.53, 7.724], [3.394, 7.409, 11.953], [9.586, 7.378, 6.833], [9.504, 0.503, 5.408], [8.792, 3.213, 5.408], [6.974, 1.133, 5.218], [3.014, 2.206, 11.169], [6.045, 9.573, 6.563], [3.275, 1.069, 12.315], [5.433, 1.809, 7.105], [8.686, 4.574, 6.353], [9.939, 0.98, 12.182], [8.7, 0.53, 13.142], [0.986, 4.725, 11.303], [1.196, 0.878, 8.358], [7.446, 1.48, 12.819], [10.424, 8.464, 5.936], [9.893, 2.991, 19.048], [2.053, 3.568, 18.646], [4.079, 3.386, 16.262], [4.769, 7.882, 16.219], [10.137, 1.331, 22.967], [3.289, 3.438, 20.551], [5.008, 7.782, 20.831], [8.385, 8.048, 21.146], [5.407, 2.721, 17.521], [10.078, 9.111, 20.585], [8.414, 1.586, 19.212], [6.521, 4.064, 20.674], [6.637, 5.11, 24.356], [8.364, 2.539, 21.112], [4.888, 9.062, 24.72], [6.389, 5.893, 18.753], [4.888, 7.694, 23.25], [1.269, 2.995, 21.08], [3.132, 3.86, 22.77], [6.636, 6.578, 22.961], [10.14, 3.859, 22.773], [10.136, 5.108, 24.358], [3.134, 1.33, 22.964], [9.838, 4.125, 20.727], [4.884, 3.813, 24.72], [1.389, 9.059, 24.722], [3.933, 6.412, 17.355], [10.136, 6.578, 22.965], [4.411, 3.99, 18.758], [1.388, 3.812, 24.732], [1.386, 1.001, 24.782], [8.386, 1.005, 24.781], [8.318, 9.518, 16.706], [8.383, 6.257, 24.779], [6.644, 3.857, 22.772], [4.888, 1.003, 24.774], [5.127, 10.374, 20.944], [4.887, 2.444, 23.249], [6.644, 9.107, 22.767], [1.106, 1.82, 19.076], [1.386, 7.693, 23.247], [1.385, 6.255, 24.779], [8.387, 7.696, 23.248], [3.225, 9.995, 20.819], [3.303, 9.385, 16.467], [4.958, 2.609, 21.191], [8.155, 5.122, 20.805], [1.465, 8.741, 21.138], [10.136, 10.356, 24.353], [4.51, 6.417, 19.482], [8.091, 10.314, 20.009], [6.942, 0.888, 17.574], [3.138, 6.579, 22.965], [6.639, 10.359, 24.352], [10.139, 9.108, 22.766], [6.83, 2.842, 19.096], [6.616, 9.125, 20.633], [2.806, 1.329, 20.138], [1.386, 2.446, 23.256], [8.388, 2.448, 23.254], [3.136, 10.355, 24.352], [8.392, 3.813, 24.731], [10.446, 0.467, 19.945], [2.497, 6.667, 19.585], [3.135, 5.108, 24.356], [6.64, 1.33, 22.962], [4.684, 5.112, 20.923], [4.888, 6.256, 24.782], [8.39, 9.062, 24.723], [2.855, 4.604, 17.142], [3.136, 9.107, 22.765], [6.624, 4.264, 16.836], [3.22, 10.377, 17.65], [5.739, 6.281, 13.018], [0.238, 7.922, 18.958], [10.019, 7.186, 15.974], [9.564, 1.12, 17.257], [1.13, 6.024, 17.613], [7.049, 5.659, 17.323], [4.352, 0.901, 17.653], [1.966, 5.446, 14.206], [5.949, 9.581, 16.05], [0.131, 9.643, 15.989], [1.045, 6.601, 19.031], [6.427, 6.748, 16.375], [6.835, 9.897, 17.235], [1.173, 5.103, 12.908], [1.881, 0.614, 17.615], [9.474, 0.062, 16.181], [8.53, 5.857, 17.349], [1.924, 9.409, 14.246], [0.347, 5.7, 20.047], [1.776, 4.426, 15.316], [1.66, 6.811, 14.746], [3.328, 9.426, 18.874], [6.414, 8.985, 18.392], [3.461, 5.411, 13.711]]}, "structure_after_r2SCAN": {"cell_angstrom": [10.5, 10.5, 30.0], "elements": "O Si Si Si O O O Si O O O O O O O Si O O Si Si O O Si O O Si O O Si O Si O Si O Si O O O Si O O O O O Si Si O O O Si O O O O Si O O Si O O O O O Si O Si O Si Si Si O O O O O Hf O Hf O O Hf Hf Hf Hf Hf O O O Hf O O O O Hf O Hf O O O O O O O O O O O O O Hf O Hf Hf O Hf Hf O O O O Hf Hf O O O Hf O O Hf O Hf Hf Hf O O O Hf O O O O Hf O O P O O Sr O O P O P O O P O P O O P O Sr O O O O O O", "tags": "1110101001101010110001001000111010000111111011110110101010000101001110101111211111112121212222212212122212221221222111112111222111222211221221211111111111111111111111111", "positions_angstrom": [[10.497, 8.303, 13.387], [5.934, 9.038, 10.262], [3.058, 8.634, 10.824], [6.634, 8.382, 7.475], [4.904, 1.354, 12.533], [3.826, 2.789, 8.79], [8.328, 9.562, 12.753], [9.465, 2.589, 8.243], [0.504, 2.255, 7.779], [8.347, 6.964, 12.686], [2.982, 10.022, 11.679], [0.215, 10.23, 7.737], [4.362, 8.82, 9.88], [9.564, 5.928, 6.056], [6.274, 10.434, 10.962], [0.152, 10.073, 6.101], [0.325, 3.316, 11.364], [6.494, 2.576, 10.598], [8.408, 1.641, 5.806], [4.251, 2.934, 7.251], [5.741, 6.997, 7.477], [2.428, 1.169, 13.57], [5.97, 5.375, 7.398], [7.142, 5.053, 6.334], [6.45, 7.737, 11.057], [5.689, 0.572, 6.068], [8.088, 7.968, 6.932], [10.138, 7.206, 8.366], [10.43, 1.846, 10.849], [1.7, 8.171, 10.026], [6.268, 4.168, 10.329], [8.391, 1.663, 7.441], [3.475, 3.459, 10.235], [6.766, 9.087, 8.918], [2.854, 0.858, 6.114], [1.548, 0.157, 5.442], [4.211, 0.313, 5.398], [1.022, 0.973, 9.973], [0.203, 7.451, 9.885], [7.245, 5.106, 11.21], [4.718, 4.36, 10.761], [9.104, 0.793, 14.7], [2.288, 4.559, 10.278], [4.683, 4.481, 6.951], [9.293, 8.281, 12.39], [4.257, 6.77, 13.087], [4.293, 7.934, 14.211], [9.244, 2.187, 9.788], [3.076, 2.492, 6.189], [6.269, 1.371, 11.69], [0.196, 5.964, 10.551], [6.43, 4.784, 8.834], [9.665, 8.32, 10.786], [9.149, 4.119, 7.847], [6.988, 6.514, 11.96], [2.651, 0.53, 7.724], [3.422, 7.401, 11.853], [9.586, 7.378, 6.833], [9.504, 0.503, 5.408], [8.792, 3.213, 5.408], [6.974, 1.133, 5.218], [3.026, 2.228, 11.145], [6.045, 9.573, 6.563], [3.303, 1.102, 12.29], [5.433, 1.809, 7.105], [8.686, 4.574, 6.353], [9.986, 0.992, 12.141], [8.738, 0.575, 13.087], [1.001, 4.759, 11.23], [1.196, 0.878, 8.358], [7.48, 1.516, 12.765], [10.424, 8.464, 5.936], [9.964, 3.3, 18.737], [2.109, 3.85, 18.358], [4.169, 3.718, 15.962], [4.98, 8.172, 15.995], [10.203, 1.679, 22.662], [3.346, 3.732, 20.248], [5.106, 8.12, 20.542], [8.442, 8.396, 20.847], [5.49, 3.032, 17.202], [10.152, 9.426, 20.288], [8.476, 1.924, 18.927], [6.604, 4.4, 20.367], [6.703, 5.458, 24.051], [8.433, 2.856, 20.806], [4.954, 9.41, 24.415], [6.473, 6.136, 18.504], [4.954, 8.042, 22.945], [1.336, 3.309, 20.785], [3.198, 4.208, 22.465], [6.703, 6.926, 22.656], [10.206, 4.207, 22.468], [10.202, 5.456, 24.054], [3.201, 1.678, 22.66], [9.936, 4.438, 20.416], [4.95, 4.161, 24.415], [1.455, 9.407, 24.417], [4.087, 6.733, 17.095], [10.202, 6.926, 22.66], [4.466, 4.278, 18.445], [1.455, 4.16, 24.427], [1.452, 1.349, 24.477], [8.453, 1.353, 24.476], [8.468, 9.742, 16.646], [8.449, 6.605, 24.474], [6.71, 4.205, 22.468], [4.954, 1.351, 24.469], [5.181, 10.714, 20.668], [4.953, 2.792, 22.944], [6.71, 9.455, 22.462], [1.155, 2.089, 18.704], [1.452, 8.041, 22.942], [1.452, 6.603, 24.474], [8.453, 8.044, 22.943], [3.292, 10.335, 20.523], [3.51, 9.671, 16.187], [5.03, 2.935, 20.881], [8.253, 5.43, 20.513], [1.529, 9.033, 20.844], [10.203, 10.704, 24.048], [4.602, 6.754, 19.21], [8.157, 10.617, 19.642], [7.083, 1.2, 17.232], [3.204, 6.927, 22.66], [6.705, 10.707, 24.047], [10.205, 9.456, 22.461], [6.896, 3.167, 18.786], [6.682, 9.482, 20.343], [2.86, 1.641, 19.806], [1.452, 2.794, 22.951], [8.455, 2.796, 22.949], [3.202, 10.703, 24.046], [8.458, 4.161, 24.426], [10.545, 0.785, 19.705], [2.597, 6.998, 19.312], [3.202, 5.456, 24.052], [6.706, 1.678, 22.657], [4.753, 5.43, 20.612], [4.954, 6.603, 24.477], [8.456, 9.41, 24.418], [2.954, 4.904, 16.909], [3.202, 9.455, 22.46], [6.71, 4.563, 16.526], [3.358, 10.673, 17.353], [5.757, 6.241, 12.963], [0.321, 8.224, 18.666], [10.05, 7.341, 15.781], [9.781, 1.341, 17.079], [1.244, 6.324, 17.362], [7.179, 5.908, 17.095], [4.491, 1.191, 17.37], [1.975, 5.508, 14.093], [6.192, 9.866, 15.678], [0.258, 9.781, 15.86], [1.146, 6.922, 18.767], [6.66, 7.052, 16.153], [6.948, 10.203, 16.946], [1.166, 5.189, 12.811], [2.023, 0.906, 17.27], [9.633, 0.228, 16.064], [8.662, 6.012, 17.211], [1.985, 9.444, 14.124], [0.459, 6.026, 19.792], [1.732, 4.504, 15.198], [1.742, 6.889, 14.626], [3.412, 9.737, 18.59], [6.377, 9.319, 18.07], [3.469, 5.432, 13.61]]}, "run_times": ["melt and quench of 2 cells with the learned potential PET-MAD, 64 runs (169 atoms): 3,320 to 8,867 s each on 4 vCPUs (AMD EPYC).", "r²SCAN relaxation, 127 runs (169 atoms): 142 to 1,340 s each on 16 vCPUs (AMD EPYC, Intel Xeon).", "HSE06 single point, 4 runs (169 atoms): 420 to 1,516 s each on 16 vCPUs (AMD EPYC, Intel Xeon)."]}